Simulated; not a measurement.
{"subject": "Diffusion of Ru along the Σ19 (116)[1-10] symmetric tilt boundary of Mo (bcc)", "series": ["Solutes and the host's own atoms diffusing along the Σ19 (116)[1-10] symmetric tilt boundary of Mo (bcc), in which the moving element changes", "Diffusion of Ru along grain boundaries of Mo (bcc), in which the boundary changes", "Diffusion of Ru along the Σ19 (116)[1-10] symmetric tilt boundary of metals, in which the host changes"], "method": "Plane-wave PAW r²SCAN, at a cutoff of 450 eV, with no spin–orbit coupling, zero-point energy, tunnelling or entropy. The periodic cell has 108 sites and one defect, 8.2 Å from its images. Its size is fixed, as are the atoms at its second boundary, 14.1 Å away. The perfect crystal's cell has 128 sites, and meshes that are about as dense. A learned potential proposed the defect's forms and the hops between them, some of several atoms at once, within about 4.5 Å of the boundary. An optimiser of ours then relaxed on r²SCAN's forces the forms that might be lowest, and the forms and saddles of the lowest routes, aiming at 0.03 eV/Å, on 6 k-points and with a Gaussian smearing of 0.25 eV. Those runs had no spin. It passed by those of the host's hops that the potential, corrected by the case's DFT results, put about 0.3 eV or more under their route's top. For some lesser hop it found only a path that stays under the route's top, and no saddle. Hops in which atoms pass from site to site in a ring round the cell were left out. Each relaxed hop was traced from end to end, in steps that move no atom by more than about 1 Å, so a short one may have no points but its ends and its top. No frequencies were calculated. Each energy is a single point on 32 k-points, with a search for lower electronic states, extrapolated from a smearing of 0.15 eV. There the program solves a few k-points and interpolates to the rest, and the search's trials take a coarser mesh. The other methods are such single points on r²SCAN's deciding structures, on 32 k-points, scaled to their own volume of Mo: PBEsol (360 eV, lengths × 0.9932) and RPBE (360 eV, lengths × 1.008). Lengths, charges and moments are r²SCAN's. A route is a chain of hops that carries Ru on without end, at least partly along the named direction, and its migration barrier is its highest point over that defect's lowest form. A guest and its vacancy or extra atom travel together, within about half the cell's width, so routes on which they part are left out. Each activation energy counts from the lowest state in its own cell, so where the boundary binds the mover it can have a higher one than the crystal and still carry more. An activation energy adds the cost of forming that defect from the lowest state of Ru in the same cell, with the host's atoms taken from or given to the perfect crystal.", "known_errors": "In random cases without a gap, a second search, twice as hard and on another potential, changed the easiest direction's value by 0.03 eV on average (2% of the mean value), and by over 0.1 eV in 4 of 32, and the other direction's by 0.02 eV on average (1% of the mean value), and by over 0.1 eV in 3 of 32. In tests, mostly of metals' grain boundaries, a new search in a cell of about twice the area changed the easiest direction's value by 0.15 eV on average (8% of the mean value), and by over 0.1 eV in 7 of 12, and the other direction's by 0.13 eV on average (6% of the mean value), and by over 0.1 eV in 3 of 11. One ordered boundary or interface at 0 K isn't a real one, which is more disordered and has many routes.", "lab_check": "This sort missed its lab check, of activation energies in metals. Differences between guests in one metal were off by 0.41 eV, or 148% of their measured size. Differences between metals' self-diffusion were off by 0.50 eV, or 54% of their measured size. Most guests' measurements are of the triple product, which includes segregation, and were compared with the route's top over the guest in the perfect crystal. The median of three of our higher-energy boundaries stood for a polycrystal. Each was taken in its easiest direction, though a real polycrystal needs the harder ones too.", "clean_boundary": {"method": "r²SCAN", "crystal": "bcc", "sigma": 19, "disorientation_deg": 26.53, "energy_J_m2": 2.155, "excess_volume_A": 0.3, "work_of_separation_J_m2": 4.65, "roomiest_hole_radius_A": 2.23, "roomiest_hole_radius_in_the_bulk_A": 1.76, "repeat_in_coincidence_cells": 1, "found_by": "A search of 2,052 trials on interatomic potentials, ranked by the learned PET-MAD, varied the grains' slide, the boundary's number of atoms and its repeat, at the crystal's composition. r²SCAN relaxed the lowest candidates, and this is the lowest of those that ended soundly, or the simplest that ties with it. Another form lies within 3% of its energy."}, "doubts": ["Some of these results are doubtful; see the notes after them."], "in_the_perfect_crystal": [{"defect": "Ru on a site", "searched": {"PET-MAD": {"starts": 5, "forms": 1}, "r²SCAN": {"forms": 1}}, "forms": [{"form": "A", "Ru": {"neighbours_A": {"Mo": [2.74, 2.74, 2.74, 2.74, 2.74, 2.74, 2.74, 2.75, 3.12, 3.12, 3.12, 3.12, 3.12, 3.12]}, "next_atom_beyond_those_A": 4.45, "Voronoi_volume_A3": 15.7, "from_the_nearest_Mo_site_A": 0.0, "Bader_charge_e": -0.86}, "over_the_lowest_form_eV": {"r²SCAN": 0.0}}], "lowest_form_over_the_lowest_state_of_Ru_here_eV": {"r²SCAN": 0.0, "PBEsol": 0.0, "RPBE": 0.0}}, {"defect": "Ru in place of Mo, with one Mo vacancy", "searched": {"PET-MAD": {"starts": 25, "forms": 5, "paths": 10}, "r²SCAN": {"forms": 2, "paths": 2, "further_tops_looked_at": 1}}, "forms": [{"form": "A", "Ru": {"neighbours_A": {"Mo": [2.69, 2.71, 2.72, 2.72, 2.73, 2.73, 2.73, 3.11, 3.12, 3.12, 3.13, 3.13, 3.13]}, "next_atom_beyond_those_A": 4.44, "Voronoi_volume_A3": 17.0, "from_the_nearest_Mo_site_A": 0.01, "Bader_charge_e": -0.82}, "emptiest_Mo_site_before_it_was_emptied": {"neighbours_A": {"Mo": [2.73, 2.73, 2.73, 2.73, 2.73, 2.73, 2.73, 2.73, 3.15, 3.15, 3.15, 3.15, 3.15, 3.15]}, "next_atom_beyond_those_A": 4.46, "Voronoi_volume_A3": 15.6}, "nearest_atom_to_that_site_now_A": 2.69, "Ru_to_that_A": 2.74, "over_the_lowest_form_eV": {"r²SCAN": 0.0}}, {"form": "B", "Ru": {"neighbours_A": {"Mo": [2.69, 2.69, 2.7, 2.7, 2.77, 2.77, 2.77, 2.77, 3.12, 3.12, 3.12, 3.12, 3.18]}, "next_atom_beyond_those_A": 4.39, "Voronoi_volume_A3": 15.9, "from_the_nearest_Mo_site_A": 0.05, "Bader_charge_e": -0.93}, "emptiest_Mo_site_before_it_was_emptied": {"neighbours_A": {"Mo": [2.73, 2.73, 2.73, 2.73, 2.73, 2.73, 2.73, 2.73, 3.15, 3.15, 3.15, 3.15, 3.15, 3.15]}, "next_atom_beyond_those_A": 4.46, "Voronoi_volume_A3": 15.6}, "nearest_atom_to_that_site_now_A": 2.7, "Ru_to_that_A": 3.1, "over_the_lowest_form_eV": {"r²SCAN": 0.2}}], "lowest_form_over_the_lowest_state_of_Ru_here_eV": {"r²SCAN": 2.68, "PBEsol": 2.62, "RPBE": 2.41}, "main_hops": [{"hop": 1, "between_forms": ["A", "A"], "atoms_that_move_A": [["Ru", 2.75]], "Ru_at_the_top": {"neighbours_A": {"Mo": [2.65, 2.65, 2.65, 2.65, 2.65, 2.65]}, "next_atom_beyond_those_A": 3.34, "Voronoi_volume_A3": 19.0, "Bader_charge_e": -0.61}, "top_over_its_two_ends_eV": {"r²SCAN": [1.16, 1.16]}, "top_over_the_lowest_form_eV": {"r²SCAN": 1.16}}, {"hop": 2, "between_forms": ["A", "B"], "atoms_that_move_A": [["Mo", 2.67]], "Mo_at_the_top": {"neighbours_A": {"Mo": [2.62, 2.63, 2.68, 2.69, 2.72], "Ru": [2.64]}, "next_atom_beyond_those_A": 3.24, "Voronoi_volume_A3": 19.2, "Bader_charge_e": 0.22}, "top_over_its_two_ends_eV": {"r²SCAN": [1.24, 1.05]}, "top_over_the_lowest_form_eV": {"r²SCAN": 1.24}}], "lowest_route_in_any_direction": {"hops_in_a_repeat": 5, "repeat_A": 2.74, "highest_hop": 2, "migration_barrier_eV": {"r²SCAN": 1.24, "PBEsol": 1.13, "RPBE": 1.09}}}, {"defect": "Ru as an interstitial, or on a site beside an interstitial Mo atom", "not_calculated": "The learned potential put this defect's forms, and any routes that it found, over 1 eV above another's."}], "at_the_boundary": [{"defect": "Ru on a site", "searched": {"PET-MAD": {"starts": 33, "forms": 17}, "r²SCAN": {"forms": 2}}, "forms": [{"form": "A", "Ru": {"height_A": 0.54, "neighbours_A": {"Mo": [2.52, 2.57, 2.6, 2.63, 2.63, 2.64, 2.64, 2.83, 2.83, 3.07, 3.07]}, "next_atom_beyond_those_A": 4.15, "Voronoi_volume_A3": 14.4, "from_the_nearest_Mo_site_A": 0.05, "Bader_charge_e": -1.04}, "over_the_lowest_form_eV": {"r²SCAN": 0.0}}], "lowest_form_over_the_lowest_state_of_Ru_here_eV": {"r²SCAN": 0.08, "PBEsol": 0.12, "RPBE": 0.14}}, {"defect": "Ru in place of Mo, with one Mo vacancy", "searched": {"PET-MAD": {"starts": 292, "forms": 301, "paths": 736}, "r²SCAN": {"forms": 43, "paths": 13, "further_tops_looked_at": 27}}, "forms": [{"form": "A", "Ru": {"height_A": 0.52, "neighbours_A": {"Mo": [2.5, 2.54, 2.63, 2.63, 2.63, 2.65, 2.65, 2.75, 2.79, 3.04, 3.04]}, "next_atom_beyond_those_A": 4.07, "Voronoi_volume_A3": 14.1, "from_the_nearest_Mo_site_A": 0.06, "Bader_charge_e": -0.99}, "emptiest_Mo_site_before_it_was_emptied": {"height_A": 0.49, "neighbours_A": {"Mo": [2.55, 2.56, 2.62, 2.63, 2.63, 2.65, 2.65, 2.83, 2.92, 3.11, 3.11]}, "next_atom_beyond_those_A": 4.13, "Voronoi_volume_A3": 14.7}, "nearest_atom_to_that_site_now_A": 2.37, "Ru_to_that_A": 4.46, "over_the_lowest_form_eV": {"r²SCAN": 0.0}}, {"form": "B", "Ru": {"height_A": 0.53, "neighbours_A": {"Mo": [2.52, 2.56, 2.62, 2.64, 2.64, 2.64, 2.65, 2.75, 2.77, 3.05, 3.05]}, "next_atom_beyond_those_A": 4.07, "Voronoi_volume_A3": 14.2, "from_the_nearest_Mo_site_A": 0.05, "Bader_charge_e": -0.98}, "emptiest_Mo_site_before_it_was_emptied": {"height_A": 0.49, "neighbours_A": {"Mo": [2.55, 2.56, 2.62, 2.63, 2.63, 2.65, 2.65, 2.83, 2.92, 3.11, 3.11]}, "next_atom_beyond_those_A": 4.13, "Voronoi_volume_A3": 14.7}, "nearest_atom_to_that_site_now_A": 2.35, "Ru_to_that_A": 4.46, "over_the_lowest_form_eV": {"r²SCAN": 0.01}}, {"form": "C", "Ru": {"height_A": 0.54, "neighbours_A": {"Mo": [2.52, 2.53, 2.63, 2.64, 2.64, 2.65, 2.65, 2.76, 2.76, 3.04, 3.04]}, "next_atom_beyond_those_A": 4.11, "Voronoi_volume_A3": 14.1, "from_the_nearest_Mo_site_A": 0.06, "Bader_charge_e": -0.99}, "emptiest_Mo_site_before_it_was_emptied": {"height_A": 0.49, "neighbours_A": {"Mo": [2.55, 2.56, 2.62, 2.63, 2.63, 2.65, 2.65, 2.83, 2.92, 3.11, 3.11]}, "next_atom_beyond_those_A": 4.13, "Voronoi_volume_A3": 14.7}, "nearest_atom_to_that_site_now_A": 2.37, "Ru_to_that_A": 4.46, "over_the_lowest_form_eV": {"r²SCAN": 0.04}}, {"form": "D", "Ru": {"height_A": 0.36, "neighbours_A": {"Mo": [2.49, 2.56, 2.57, 2.58, 2.61, 2.65, 2.74, 2.91, 2.98, 3.18, 3.27]}, "next_atom_beyond_those_A": 3.93, "Voronoi_volume_A3": 15.2, "from_the_nearest_Mo_site_A": 0.17, "Bader_charge_e": -0.95}, "emptiest_Mo_site_before_it_was_emptied": {"height_A": 0.89, "neighbours_A": {"Mo": [2.59, 2.62, 2.63, 2.63, 2.64, 2.64, 2.76, 2.81, 2.97, 3.21, 3.21]}, "next_atom_beyond_those_A": 3.73, "Voronoi_volume_A3": 15.7}, "nearest_atom_to_that_site_now_A": 2.06, "Ru_to_that_A": 2.47, "host_atoms_well_off_their_sites": 1, "over_the_lowest_form_eV": {"r²SCAN": 0.16}}, {"form": "E", "Ru": {"height_A": 0.84, "neighbours_A": {"Mo": [2.51, 2.55, 2.57, 2.57, 2.65, 2.7, 2.81, 2.9, 3.05]}, "next_atom_beyond_those_A": 3.3, "Voronoi_volume_A3": 15.9, "from_the_nearest_Mo_site_A": 0.12, "Bader_charge_e": -0.94}, "emptiest_Mo_site_before_it_was_emptied": {"height_A": 0.49, "neighbours_A": {"Mo": [2.55, 2.56, 2.62, 2.63, 2.63, 2.65, 2.65, 2.83, 2.92, 3.11, 3.11]}, "next_atom_beyond_those_A": 4.13, "Voronoi_volume_A3": 14.7}, "nearest_atom_to_that_site_now_A": 2.39, "Ru_to_that_A": 2.54, "over_the_lowest_form_eV": {"r²SCAN": 0.16}}, {"form": "F", "Ru": {"height_A": 1.57, "neighbours_A": {"Mo": [2.55, 2.7, 2.7, 2.72, 2.78, 2.8, 2.97, 3.12, 3.13, 3.14, 3.17, 3.28, 3.4]}, "next_atom_beyond_those_A": 4.13, "Voronoi_volume_A3": 17.3, "from_the_nearest_Mo_site_A": 0.1, "Bader_charge_e": -0.8}, "emptiest_Mo_site_before_it_was_emptied": {"height_A": 0.49, "neighbours_A": {"Mo": [2.55, 2.56, 2.62, 2.63, 2.63, 2.65, 2.65, 2.83, 2.92, 3.11, 3.11]}, "next_atom_beyond_those_A": 4.13, "Voronoi_volume_A3": 14.7}, "nearest_atom_to_that_site_now_A": 2.43, "Ru_to_that_A": 4.17, "over_the_lowest_form_eV": {"r²SCAN": 0.73}}, {"form": "G", "Ru": {"height_A": 0.56, "neighbours_A": {"Mo": [2.45, 2.46, 2.46, 2.56, 2.56, 2.67, 2.69, 2.76, 2.96, 2.96]}, "next_atom_beyond_those_A": 4.05, "Voronoi_volume_A3": 13.6, "from_the_nearest_Mo_site_A": 0.09, "Bader_charge_e": -1.09}, "emptiest_Mo_site_before_it_was_emptied": {"height_A": 2.27, "neighbours_A": {"Mo": [2.64, 2.64, 2.64, 2.68, 2.71, 2.71, 2.83, 2.92, 3.07, 3.17, 3.17, 3.19, 3.19]}, "next_atom_beyond_those_A": 3.83, "Voronoi_volume_A3": 16.2}, "nearest_atom_to_that_site_now_A": 1.71, "Ru_to_that_A": 2.89, "host_atoms_well_off_their_sites": 2, "over_the_lowest_form_eV": {"r²SCAN": 0.89}}, {"form": "H", "Ru": {"height_A": 0.61, "neighbours_A": {"Mo": [2.63, 2.72, 2.74, 2.83, 2.92, 2.93, 3.0, 3.04, 3.17, 3.19, 3.24, 3.26, 3.32]}, "next_atom_beyond_those_A": 3.4, "Voronoi_volume_A3": 18.0, "from_the_nearest_Mo_site_A": 1.05, "Bader_charge_e": -0.68}, "emptiest_Mo_site_before_it_was_emptied": {"height_A": 2.27, "neighbours_A": {"Mo": [2.64, 2.64, 2.64, 2.68, 2.71, 2.71, 2.83, 2.92, 3.07, 3.17, 3.17, 3.19, 3.19]}, "next_atom_beyond_those_A": 3.83, "Voronoi_volume_A3": 16.2}, "nearest_atom_to_that_site_now_A": 1.45, "Ru_to_that_A": 3.39, "host_atoms_well_off_their_sites": 2, "over_the_lowest_form_eV": {"r²SCAN": 1.3}}, {"form": "I", "Ru": {"height_A": 1.56, "neighbours_A": {"Mo": [2.5, 2.6, 2.65, 2.67, 2.76, 2.82, 2.91, 3.02, 3.05, 3.12]}, "next_atom_beyond_those_A": 3.2, "Voronoi_volume_A3": 16.6, "from_the_nearest_Mo_site_A": 0.2, "Bader_charge_e": -0.89}, "emptiest_Mo_site_before_it_was_emptied": {"height_A": 3.15, "neighbours_A": {"Mo": [2.64, 2.7, 2.73, 2.73, 2.73, 2.75, 2.75, 2.78, 3.12, 3.12, 3.15, 3.15, 3.17]}, "next_atom_beyond_those_A": 4.21, "Voronoi_volume_A3": 15.9}, "nearest_atom_to_that_site_now_A": 1.6, "Ru_to_that_A": 2.86, "host_atoms_well_off_their_sites": 2, "over_the_lowest_form_eV": {"r²SCAN": 2.03}}], "lowest_form_over_the_lowest_state_of_Ru_here_eV": {"r²SCAN": 1.1, "PBEsol": 1.06, "RPBE": 1.08}, "main_hops": [{"hop": 1, "between_forms": ["D", "E"], "atoms_that_move_A": [["Ru", 2.37], ["Mo", 0.88]], "Ru_at_the_top": {"height_A": 0.29, "neighbours_A": {"Mo": [2.37, 2.38]}, "next_atom_beyond_those_A": 2.66, "Voronoi_volume_A3": 16.5, "Bader_charge_e": -0.83}, "top_over_its_two_ends_eV": {"r²SCAN": [0.68, 0.68]}, "top_over_the_lowest_form_eV": {"r²SCAN": 0.84}}, {"hop": 2, "between_forms": ["D", "G"], "atoms_that_move_A": [["Mo", 1.61], ["Mo", 0.95]], "Mo_at_the_top": {"height_A": 1.55, "neighbours_A": {"Ru": [2.43], "Mo": [2.5, 2.56, 2.77, 2.83, 2.97]}, "next_atom_beyond_those_A": 3.21, "Voronoi_volume_A3": 18.1, "Bader_charge_e": 0.14}, "top_over_its_two_ends_eV": {"r²SCAN": [0.94, 0.22]}, "top_over_the_lowest_form_eV": {"r²SCAN": 1.1}}, {"hop": 3, "between_forms": ["H", "I"], "atoms_that_move_A": [["Mo", 1.14], ["Ru", 1.06], ["Mo", 1.03], ["Mo", 1.03], ["Mo", 1.01], ["Mo", 0.81], ["Mo", 0.81], ["Mo", 0.8]], "Ru_at_the_top": {"height_A": 1.55, "neighbours_A": {"Mo": [2.51, 2.66, 2.67, 2.7, 2.71, 2.85, 2.88, 2.88, 3.06, 3.14, 3.2]}, "next_atom_beyond_those_A": 3.55, "Voronoi_volume_A3": 16.7, "Bader_charge_e": -0.84}, "top_over_its_two_ends_eV": {"r²SCAN": [0.94, 0.21]}, "top_over_the_lowest_form_eV": {"r²SCAN": 2.24}}, {"hop": 4, "between_forms": ["I", "F"], "atoms_that_move_A": [["Mo", 1.47], ["Mo", 1.42]], "Mo_at_the_top": {"height_A": 2.27, "neighbours_A": {"Ru": [2.57], "Mo": [2.61, 2.72, 2.8, 2.82, 2.83, 2.91, 3.15]}, "next_atom_beyond_those_A": 3.31, "Voronoi_volume_A3": 18.2, "Bader_charge_e": 0.12}, "top_over_its_two_ends_eV": {"r²SCAN": [0.26, 1.56]}, "top_over_the_lowest_form_eV": {"r²SCAN": 2.29}}], "lowest_route_along_[1-10]": {"hops_in_a_repeat": 6, "repeat_A": {"[1-10]": 4.46, "[33-1]": 0.0}, "highest_hop": 2, "migration_barrier_eV": {"r²SCAN": 1.1, "PBEsol": 1.1, "RPBE": 1.02}}, "lowest_route_along_[33-1]": {"highest_hop": 4, "migration_barrier_eV": {"r²SCAN": 2.29, "PBEsol": 2.18, "RPBE": 2.02}}}, {"defect": "Ru as an interstitial, or on a site beside an interstitial Mo atom", "searched": {"PET-MAD": {"starts": 232, "forms": 103, "paths": 1014}, "r²SCAN": {"forms": 24, "paths": 20, "further_tops_looked_at": 22}}, "forms": [{"form": "A", "Ru": {"height_A": 0.54, "neighbours_A": {"Mo": [2.4, 2.52, 2.53, 2.57, 2.72, 2.72, 2.75]}, "next_atom_beyond_those_A": 3.18, "Voronoi_volume_A3": 15.8, "from_the_nearest_Mo_site_A": 1.37, "Bader_charge_e": -0.8}, "host_atoms_well_off_their_sites": 2, "over_the_lowest_form_eV": {"r²SCAN": 0.0}}, {"form": "B", "Ru": {"height_A": 0.99, "neighbours_A": {"Mo": [2.4, 2.5, 2.55, 2.58, 2.69, 2.71, 2.8]}, "next_atom_beyond_those_A": 3.13, "Voronoi_volume_A3": 15.8, "from_the_nearest_Mo_site_A": 1.44, "Bader_charge_e": -0.79}, "host_atoms_well_off_their_sites": 1, "over_the_lowest_form_eV": {"r²SCAN": 0.21}}, {"form": "C", "Ru": {"height_A": 1.18, "neighbours_A": {"Mo": [2.64, 2.72, 2.75, 2.75, 2.76, 2.76, 2.92, 2.94, 2.94, 3.15, 3.17, 3.21, 3.21, 3.43]}, "next_atom_beyond_those_A": 4.35, "Voronoi_volume_A3": 16.5, "from_the_nearest_Mo_site_A": 0.11, "Bader_charge_e": -0.83}, "Mo_atom_farthest_off_a_site": {"height_A": 0.5, "neighbours_A": {"Mo": [2.46, 2.55, 2.55, 2.59, 2.74, 2.81, 2.83, 3.06]}, "next_atom_beyond_those_A": 3.14, "Voronoi_volume_A3": 16.2, "from_the_nearest_Mo_site_A": 1.35}, "Ru_to_that_A": 4.35, "host_atoms_well_off_their_sites": 2, "over_the_lowest_form_eV": {"r²SCAN": 1.21}}, {"form": "D", "Ru": {"height_A": 0.25, "neighbours_A": {"Mo": [2.31, 2.51, 2.54, 2.54, 2.6, 2.63, 2.73, 3.06, 3.06]}, "next_atom_beyond_those_A": 3.51, "Voronoi_volume_A3": 15.0, "from_the_nearest_Mo_site_A": 1.92, "Bader_charge_e": -0.94}, "host_atoms_well_off_their_sites": 1, "over_the_lowest_form_eV": {"r²SCAN": 1.22}}], "lowest_form_over_the_lowest_state_of_Ru_here_eV": {"r²SCAN": 0.0, "PBEsol": 0.0, "RPBE": 0.0}, "main_hops": [{"hop": 1, "between_forms": ["B", "one that isn't listed"], "atoms_that_move_A": [["Mo", 1.3], ["Ru", 1.01]], "Ru_at_the_top": {"height_A": 0.77, "neighbours_A": {"Mo": [2.35, 2.38, 2.54, 2.6, 2.65, 2.68, 2.76, 2.85]}, "next_atom_beyond_those_A": 3.3, "Voronoi_volume_A3": 15.0, "Bader_charge_e": -0.88}, "top_over_the_lowest_form_eV": {"r²SCAN": 1.09}}, {"hop": 2, "between_forms": ["one that isn't listed", "one that isn't listed"], "atoms_that_move_A": [["Ru", 1.93], ["Mo", 1.17], ["Mo", 1.17]], "Ru_at_the_top": {"height_A": 0.52, "neighbours_A": {"Mo": [2.41, 2.43, 2.52, 2.53, 2.59, 2.86, 2.86, 3.04, 3.04]}, "next_atom_beyond_those_A": 3.86, "Voronoi_volume_A3": 15.5, "Bader_charge_e": -0.94}, "top_over_the_lowest_form_eV": {"r²SCAN": 1.11}}, {"hop": 3, "between_forms": ["A", "B"], "atoms_that_move_A": [["Ru", 1.57], ["Mo", 1.32], ["Mo", 1.31], ["Mo", 1.2]], "Ru_at_the_top": {"height_A": 0.35, "neighbours_A": {"Mo": [2.3, 2.34]}, "next_atom_beyond_those_A": 2.69, "Voronoi_volume_A3": 15.6, "Bader_charge_e": -0.86}, "top_over_its_two_ends_eV": {"r²SCAN": [1.22, 1.01]}, "top_over_the_lowest_form_eV": {"r²SCAN": 1.22}}, {"hop": 4, "between_forms": ["C", "D"], "atoms_that_move_A": [["Ru", 3.67], ["Mo", 2.86], ["Mo", 1.52], ["Mo", 1.4]], "Ru_at_the_top": {"height_A": 0.0, "neighbours_A": {"Mo": [2.36, 2.39, 2.6, 2.65, 2.73, 2.79, 2.87, 2.89, 2.91]}, "next_atom_beyond_those_A": 3.17, "Voronoi_volume_A3": 15.3, "Bader_charge_e": -0.96}, "top_over_its_two_ends_eV": {"r²SCAN": [2.57, 2.56]}, "top_over_the_lowest_form_eV": {"r²SCAN": 3.78}}], "lowest_route_along_[1-10]": {"hops_in_a_repeat": 7, "repeat_A": {"[1-10]": 4.46, "[33-1]": 0.0}, "highest_hop": 3, "migration_barrier_eV": {"r²SCAN": 1.22, "PBEsol": 1.23, "RPBE": 1.21}}, "lowest_route_along_[33-1]": {"hops_in_a_repeat": 8, "repeat_A": {"[1-10]": 0.0, "[33-1]": 6.87}, "highest_hop": 4}}], "result": {"in the perfect crystal": {"carried_in_r²SCAN_by": "Ru in place of Mo, with one Mo vacancy", "activation_energy_eV": {"r²SCAN": 3.93, "PBEsol": 3.76, "RPBE": 3.5}}, "along [1-10]": {"carried_in_r²SCAN_by": "Ru as an interstitial, or on a site beside an interstitial Mo atom", "activation_energy_eV": {"r²SCAN": 1.22, "PBEsol": 1.23, "RPBE": 1.21}}, "along [33-1]": {"carried_in_r²SCAN_by": "Ru in place of Mo, with one Mo vacancy", "activation_energy_eV": {"r²SCAN": 3.39, "PBEsol": 3.24, "RPBE": 3.1}}, "segregation_energy_eV_negative_if_bound": {"r²SCAN": -1.25, "PBEsol": -1.23, "RPBE": -1.2}, "easiest_top_over_the_lowest_state_in_the_perfect_crystal_eV": {"r²SCAN": -0.02, "PBEsol": 0.0, "RPBE": 0.01}, "easiest_direction_less_the_perfect_crystal_eV": {"r²SCAN": -2.7, "PBEsol": -2.52, "RPBE": -2.28}, "agreement": "The methods agree on the sign. In r²SCAN, PBEsol and RPBE the activation energy is lower along the boundary. They span 0.42 eV, or 16% of the largest.", "with_the_segregation_energy_counted": {"about": "That difference plus the segregation energy is the change in the activation energy of the flux of Ru, while it's dilute and in equilibrium with the perfect crystal. A strongly bound one soon fills its sites, and then gains less.", "easiest_direction_less_the_perfect_crystal_eV": {"r²SCAN": -3.95, "PBEsol": -3.75, "RPBE": -3.49}, "agreement": "The methods agree on the sign. In r²SCAN, PBEsol and RPBE that flux has a lower activation energy along the boundary. They span 0.46 eV, or 12% of the largest."}, "log10_rates": {"about": "The common logarithm of (kT/h) exp(−E/kT), per second, with that activation energy as E. The prefactor is assumed, and entropies and correlation are left out, so it may be off by a few powers of ten.", "at_100_C": {"easiest direction": {"r²SCAN": -3.6, "PBEsol": -3.7, "RPBE": -3.5, "spread": 0.2}, "perfect crystal": {"r²SCAN": -40.2, "PBEsol": -37.9, "RPBE": -34.4, "spread": 5.8}}, "at_400_C": {"easiest direction": {"r²SCAN": 4.0, "PBEsol": 3.9, "RPBE": 4.1, "spread": 0.2}, "perfect crystal": {"r²SCAN": -16.3, "PBEsol": -15.0, "RPBE": -13.1, "spread": 3.2}}}}, "structures": {"of": "Ru as an interstitial, or on a site beside an interstitial Mo atom, at the boundary, relaxed in r²SCAN", "cell_A": [[4.4559, 6.867, 0.0], [-4.4559, 6.867, 0.0], [0.0, 0.0, 28.1964]], "boundary_at_z_A": 14.1, "symbols": "Mo Mo Mo Mo Mo Mo Mo Mo Mo Mo Mo Mo Mo Mo Mo Mo Mo Mo Mo Mo Mo Mo Mo Mo Mo Mo Mo Mo Mo Mo Mo Mo Mo Mo Mo Mo Mo Mo Mo Mo Mo Mo Mo Mo Mo Mo Mo Mo Mo Mo Mo Mo Mo Mo Mo Mo Mo Mo Mo Mo Mo Mo Mo Mo Mo Mo Mo Mo Mo Mo Mo Mo Mo Mo Mo Mo Mo Mo Mo Mo Mo Mo Mo Mo Mo Mo Mo Mo Mo Mo Mo Mo Mo Mo Mo Mo Mo Mo Mo Mo Mo Mo Mo Mo Mo Mo Mo Mo Ru", "lowest_form_A": [[1.11, 2.81, 0.49], [3.34, 4.98, 0.5], [1.11, 0.24, 1.03], [3.34, 2.45, 1.87], [3.34, 0.03, 26.59], [1.11, 4.84, 27.13], [3.34, 2.54, 27.31], [1.11, 9.68, 0.49], [3.34, 11.85, 0.5], [1.11, 7.11, 1.03], [3.34, 9.32, 1.87], [3.34, 6.89, 26.59], [1.11, 11.71, 27.13], [3.34, 9.41, 27.31], [1.11, 4.7, 2.19], [3.34, 6.81, 2.62], [1.11, 2.09, 3.31], [3.34, 4.31, 3.72], [1.11, 6.46, 4.21], [3.34, 1.75, 4.78], [1.11, 3.94, 5.26], [3.34, 6.11, 5.74], [1.11, 1.39, 6.29], [3.34, 3.57, 6.78], [1.11, 5.74, 7.28], [3.34, 1.04, 7.81], [1.11, 3.21, 8.31], [3.34, 5.38, 8.8], [1.11, 0.68, 9.33], [3.34, 2.84, 9.84], [1.11, 5.02, 10.3], [3.34, 0.33, 10.86], [1.11, 2.47, 11.38], [3.34, 4.67, 11.79], [1.21, 6.86, 12.37], [3.34, 1.98, 12.96], [1.15, 4.31, 13.22], [3.34, 3.96, 14.64], [1.04, 1.95, 14.65], [3.27, 6.55, 14.18], [1.16, 4.35, 16.05], [3.35, 2.01, 16.29], [1.04, 0.05, 16.9], [3.35, 4.74, 17.45], [1.11, 2.52, 17.89], [3.34, 0.37, 18.38], [1.12, 5.08, 18.96], [3.35, 2.9, 19.4], [1.12, 0.75, 19.93], [3.34, 5.44, 20.45], [1.12, 3.28, 20.95], [3.35, 1.1, 21.43], [1.12, 5.82, 21.99], [3.34, 3.64, 22.47], [1.12, 1.48, 22.97], [3.34, 6.18, 23.5], [1.12, 4.02, 24.02], [3.34, 1.82, 24.44], [1.11, 6.55, 25.06], [3.34, 4.42, 25.53], [1.11, 2.18, 25.94], [1.11, 11.57, 2.19], [3.34, 13.68, 2.62], [1.11, 8.95, 3.31], [3.34, 11.17, 3.72], [1.11, 13.32, 4.21], [3.34, 8.62, 4.78], [1.11, 10.8, 5.26], [3.34, 12.98, 5.74], [1.11, 8.26, 6.29], [3.34, 10.44, 6.78], [1.11, 12.61, 7.28], [3.34, 7.9, 7.81], [1.11, 10.08, 8.31], [3.34, 12.25, 8.81], [1.11, 7.55, 9.33], [3.34, 9.73, 9.85], [1.11, 11.9, 10.31], [3.34, 7.2, 10.86], [1.11, 9.35, 11.38], [3.34, 11.6, 11.83], [1.02, 13.74, 12.38], [3.34, 8.98, 12.93], [1.06, 11.2, 13.23], [3.34, 10.92, 14.63], [1.16, 8.81, 14.65], [4.47, 13.39, 14.63], [1.07, 11.22, 16.05], [3.35, 8.98, 16.29], [1.22, 6.9, 16.89], [3.35, 11.64, 17.41], [1.12, 9.39, 17.89], [3.35, 7.26, 18.4], [1.12, 11.96, 18.95], [3.34, 9.79, 19.4], [1.12, 7.61, 19.93], [3.34, 12.32, 20.43], [1.12, 10.15, 20.95], [3.34, 7.98, 21.44], [1.12, 12.69, 21.99], [3.34, 10.52, 22.47], [1.12, 8.35, 22.97], [3.34, 13.05, 23.49], [1.12, 10.89, 24.02], [3.34, 8.69, 24.44], [1.12, 13.42, 25.06], [3.34, 11.28, 25.53], [1.11, 9.04, 25.94], [-2.38, 6.46, 14.64]], "top_of_the_easiest_route_A": [[1.11, 2.81, 0.49], [3.34, 4.98, 0.5], [1.11, 0.24, 1.03], [3.34, 2.45, 1.87], [3.34, 0.03, 26.59], [1.11, 4.84, 27.13], [3.34, 2.54, 27.31], [1.11, 9.68, 0.49], [3.34, 11.85, 0.5], [1.11, 7.11, 1.03], [3.34, 9.32, 1.87], [3.34, 6.89, 26.59], [1.11, 11.71, 27.13], [3.34, 9.41, 27.31], [1.09, 4.7, 2.19], [3.31, 6.8, 2.62], [1.08, 2.07, 3.3], [3.29, 4.29, 3.72], [1.06, 6.44, 4.2], [3.28, 1.72, 4.78], [1.04, 3.91, 5.25], [3.26, 6.08, 5.73], [1.02, 1.36, 6.28], [3.24, 3.53, 6.77], [1.01, 5.7, 7.28], [3.22, 0.99, 7.82], [0.99, 3.16, 8.3], [3.21, 5.32, 8.77], [0.98, 0.63, 9.31], [3.2, 2.79, 9.84], [0.96, 4.98, 10.3], [3.17, 0.26, 10.92], [0.97, 2.42, 11.35], [3.17, 4.63, 11.77], [0.94, 6.81, 12.51], [3.22, 2.04, 12.96], [1.05, 4.28, 13.22], [3.37, 4.08, 14.57], [1.18, 1.92, 14.68], [3.43, 6.64, 15.15], [1.26, 4.41, 16.02], [3.5, 2.23, 16.38], [1.28, 0.1, 16.74], [3.51, 4.8, 17.44], [1.26, 2.59, 17.89], [3.49, 0.45, 18.4], [1.26, 5.13, 18.97], [3.47, 2.97, 19.42], [1.25, 0.79, 19.9], [3.46, 5.5, 20.44], [1.22, 3.32, 20.96], [3.44, 1.15, 21.44], [1.2, 5.86, 22.0], [3.43, 3.69, 22.48], [1.19, 1.51, 22.96], [3.41, 6.21, 23.5], [1.17, 4.05, 24.02], [3.39, 1.84, 24.44], [1.15, 6.57, 25.07], [3.37, 4.43, 25.54], [1.14, 2.19, 25.94], [1.09, 11.56, 2.19], [3.31, 13.67, 2.62], [1.08, 8.94, 3.3], [3.29, 11.16, 3.72], [1.06, 13.3, 4.2], [3.28, 8.59, 4.78], [1.04, 10.77, 5.25], [3.26, 12.94, 5.74], [1.02, 8.23, 6.29], [3.25, 10.4, 6.78], [1.01, 12.56, 7.27], [3.23, 7.86, 7.8], [0.99, 10.02, 8.3], [3.22, 12.2, 8.8], [0.96, 7.48, 9.34], [3.2, 9.65, 9.83], [0.96, 11.85, 10.28], [3.13, 7.13, 10.82], [0.98, 9.25, 11.37], [3.22, 11.46, 11.78], [0.65, 13.72, 12.29], [3.24, 8.86, 13.04], [1.01, 11.06, 13.14], [3.38, 10.9, 14.6], [1.16, 8.78, 14.62], [3.98, 13.54, 15.42], [1.23, 11.35, 15.94], [3.47, 9.06, 16.33], [1.39, 6.97, 16.95], [3.5, 11.67, 17.45], [1.26, 9.49, 17.89], [3.52, 7.3, 18.38], [1.25, 12.02, 18.92], [3.47, 9.83, 19.42], [1.24, 7.66, 19.94], [3.45, 12.36, 20.44], [1.22, 10.2, 20.95], [3.44, 8.02, 21.44], [1.2, 12.73, 21.98], [3.42, 10.56, 22.48], [1.19, 8.38, 22.97], [3.41, 13.08, 23.5], [1.17, 10.92, 24.02], [3.39, 8.71, 24.44], [1.15, 13.43, 25.06], [3.37, 11.3, 25.54], [1.14, 9.06, 25.94], [-2.03, 6.41, 13.75]]}, "notes_on_the_results": {"doubts": ["For Ru in place of Mo, with one Mo vacancy, at the boundary: at its highest point along [33-1] the two sides have sheared by 0.4 Å, which one defect couldn't do to a wide boundary, so that barrier may depend on the cell's width.", "For Ru as an interstitial, or on a site beside an interstitial Mo atom, at the boundary: at its highest point along [33-1] the two sides have sheared by 0.6 Å, which one defect couldn't do to a wide boundary, so that barrier may depend on the cell's width.", "For Ru as an interstitial, or on a site beside an interstitial Mo atom, at the boundary: its highest hop along [33-1] moves 4 atoms at once, by 9.4 Å in all, in a cell only 8.2 Å wide, so its barrier may depend on that width."]}, "run_times": ["search for forms and paths on the learned potential PET-MAD, 37 runs (107 to 129 atoms): 1 to 1,870 s each on 8 vCPUs (AMD EPYC, AMD EPYC 9755).", "search for forms and paths on the learned potential PET-MAD, 3 runs (107 to 109 atoms): 31 to 5,993 s each on 16 vCPUs (AMD EPYC 9755, Intel Xeon Platinum 8259CL).", "force constants on the learned potential PET-MAD, from which DFT's optimiser starts, 35 runs (107 to 109 atoms): 37 to 243 s each on 8 vCPUs (AMD EPYC 9755).", "r²SCAN relaxations of forms, paths and saddles in the DFT code, 42 runs (107 to 109 atoms): 14 to 307 s each on one H100.", "r²SCAN single point, with a search for lower electronic states, in the DFT code, 27 runs (107 to 128 atoms): 33 to 52 s each on one H100.", "PBEsol stresses of the perfect crystal, for its lattice, in the DFT code (1 atoms): 5 s on 16 vCPUs (AMD EPYC).", "PBEsol single point, with a search for lower electronic states, in the DFT code, 10 runs (107 to 109 atoms): 638 to 831 s each on 8 vCPUs (AMD EPYC 9755).", "RPBE stresses of the perfect crystal, for its lattice, in the DFT code (1 atoms): 4 s on 16 vCPUs (AMD EPYC).", "RPBE single point, with a search for lower electronic states, in the DFT code, 10 runs (107 to 109 atoms): 701 to 943 s each on 8 vCPUs (AMD EPYC 9755).", "r²SCAN single point, with a search for lower electronic states, in the DFT code (108 atoms): 41 s on one H200.", "r²SCAN relaxations of forms, paths and saddles in the DFT code, 6 runs (127 to 128 atoms): 231 to 1,369 s each on 8 vCPUs (AMD EPYC 9755).", "PBEsol single point, with a search for lower electronic states, in the DFT code, 3 runs (127 to 128 atoms): 24 to 32 s each on one H100.", "RPBE single point, with a search for lower electronic states, in the DFT code, 3 runs (127 to 128 atoms): 18 to 21 s each on one H100.", "r²SCAN single point, with a search for lower electronic states, in the DFT code (128 atoms): 265 s on 16 vCPUs (AMD EPYC).", "PBEsol single point, with a search for lower electronic states, in the DFT code (128 atoms): 26 s on one H200.", "RPBE single point, with a search for lower electronic states, in the DFT code (128 atoms): 15 s on one H200."]}